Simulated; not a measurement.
{"formula": "La5O2NS4", "space_group": "C2/m", "property": "point defect", "of": {"defect": "S vacancy", "site": ["S", "4i", 0.3424, 0, 0.7567]}, "method": {"name": "DD-RSH-CAM supercell at one k-point, with the atoms held where r²SCAN left them after a search in PBEsol, and corrected for its size", "program": "VASP 6.6.1, with our DFT code for the band gap and the permittivities, and pydefect 0.10.1 for the correction", "known_error": "Seven anion vacancies' levels were 0.2 eV from measured ones on average."}, "notes": ["Each charge's spin was chosen in PBEsol, at a k-point that splits degenerate levels, so a higher one may be the true one.", "In our tests on nine oxides of Zn, Cd or main-group metals, DD-RSH-CAM's gap was always wider than the measured one, by 0.7 eV on average. So this gap may be too wide, and levels may lie nearer one edge or both than is given.", "The remaining notes are on the crystal's structure and ground state.", "The gap in r²SCAN is typically 20 to 30% too narrow, by our tests."], "caution": "Some of these results are doubtful; see the notes after them.", "structure": {"cell": {"a": 15.784, "b": 4.097, "c": 16.79, "beta": 101.04}, "sites": [["La", "4i", 0.0165, 0, 0.1673], ["La", "4i", 0.0778, 0, 0.5933], ["La", "4i", 0.2667, 0, 0.2064], ["La", "4i", 0.3592, 0, 0.5859], ["La", "4i", 0.3756, 0, 0.9755], ["O", "4i", 0.1379, 0, 0.0964], ["O", "4i", 0.4966, 0, 0.0857], ["N", "4i", 0.0728, 0, 0.4504], ["S", "4i", 0.1785, 0, 0.9005], ["S", "4i", 0.2869, 0, 0.4058], ["S", "4i", 0.3424, 0, 0.7567], ["S", "4i", 0.453, 0, 0.2836]], "relaxed_in": "r²SCAN", "starting_structure": "a calculated one from the Materials Project"}, "values": {"host_band_gap_eV": 2.66, "stable_charges": [2, 1, 0], "further_charges_may_be_stable": true, "transition_levels": [{"charges": "+2/+1", "above_valence_band_eV": 1.69, "below_conduction_band_eV": 0.97}, {"charges": "+1/0", "above_valence_band_eV": null, "below_conduction_band_eV": null}]}, "ground_state": {"method": "r²SCAN", "program": "our DFT code", "energy_above_hull_meV_per_atom": 3, "magnetic_order": "none"}, "notes_on_the_results": {"notes": ["Charges from +2 to 0 were calculated, in a supercell of 72 atoms whose images lie 10.0 Å apart. There, at one mean-value k-point, away from Γ, VASP relaxed eight defect structures with PBEsol, and then, with r²SCAN, the best at each charge that the defect held. A relaxation stops, often at its first step in the second functional, once it is predicted to gain under 4 meV more in the first or 8 meV in the second, and that gain is counted. One that runs out of steps may have up to 50 meV left. The size correction (after Kumagai and Oba) uses a static permittivity of 19 to 21 by axis. Of three sites it is on the one that is lowest at a charge of +2, by 0.12 and 0.93 eV in PBEsol. Its other charges were started only there, and on another site its levels may differ. Of the four sites that S has, only three were calculated.", "VASP then ran DD-RSH-CAM on three of the defect's structures and on the perfect cell, with the atoms held. Those are the states that were stable in r²SCAN or might become so, and the hybrid hasn't tested any other charge. The valence-band top is the perfect cell's highest level, moved by r²SCAN's step from its k-point to the true top, and the gap of 2.7 eV is DD-RSH-CAM's by our DFT code. DD-RSH-CAM's share of exact exchange falls from 100% at short range to 17% at long range, which is the inverse of the crystal's electronic permittivity, and is half way between at 0.4 Å.", "A carrier that is widely spread in r²SCAN isn't shown to be localised in the hybrid. In so small a cell its exchange with itself and the size correction then make its level too deep, so that isn't settled.", "As the Fermi level rises through the gap, the defect's charge goes from +2 to +1, then 0. (+2/+1) lies 1.69 eV above the valence-band top and 0.97 eV below the conduction-band bottom. (+1/0) isn't settled, and came out 2.32 eV above the valence-band top and 0.34 eV below the conduction-band bottom. No negative state was found to be stable in the gap.", "Counting from the valence-band top, the study from r²SCAN's energies, in HSE06's gap of 2.3 eV, has (+2/+1) at 1.38 eV; (+1/0) at 2.19 eV. That puts (+2/+1) 0.89 eV and (+1/0) 0.08 eV below HSE06's conduction-band bottom.", "At a charge of +2, its 5 nearest La (at first 2.82 to 3.11 Å away) move about 0.1 Å outwards, its 3 nearest O (at first 3.18 to 3.30 Å away) move about 0.15 Å inwards, and its nearest S (at first 3.42 Å away) moves about 0.3 Å inwards. At a charge of +1, with one unpaired electron and 53% of the atoms' spin on two La, its 5 nearest La (at first 2.82 to 3.11 Å away) move by under 0.05 Å on average, its 3 nearest O (at first 3.18 to 3.30 Å away) move about 0.1 Å inwards, and its nearest S (at first 3.42 Å away) moves about 0.15 Å inwards. At a charge of 0, with two unpaired electrons and 48% of the atoms' spin on two La, its 5 nearest La (at first 2.82 to 3.11 Å away) move by under 0.05 Å on average, its 3 nearest O (at first 3.18 to 3.30 Å away) move about 0.1 Å inwards, and its nearest S (at first 3.42 Å away) moves about 0.15 Å inwards.", "Much of the conduction-band bottom lies on La, whose 4f levels r²SCAN misplaces, so the defect's levels are less sure than usual. No run was made at a negative charge, since the search stops where PBEsol shows no level of the defect's own for more electrons, so such a state isn't ruled out."]}, "run_times": {"this_property": ["Our DFT code, r²SCAN DFPT permittivity and Born charges with their ground state (24 atoms, 40 k-points, 160-point k-mesh for the field's response in a reduced basis): 15 min on 16 vCPUs (Intel Xeon).", "Our DFT code, RPA@r²SCAN dielectric matrix at one q-point with its ground state (24 atoms, 3 k-points, 2,223 empty bands, 100 eV screening cutoff): 2.1 min on 16 vCPUs (AMD EPYC).", "Our DFT code, DD-RSH-CAM single point (24 atoms, 24 k-points): 3.4 min on 32 vCPUs (AMD EPYC).", "Our DFT code, DD-RSH-CAM's screened stand-in single point with band energies (24 atoms, 24 k-points, bands at 3 k-points): 4.9 min on 32 vCPUs (AMD EPYC).", "Our DFT code, r²SCAN single point (24 atoms, 24 k-points): 19 s on 4 vCPUs (Intel Xeon).", "Our DFT code, HSE06 single point with band energies (24 atoms, 24 k-points, bands at 3 k-points): 4.4 min on 32 vCPUs (Intel Xeon).", "Our DFT code, r²SCAN single point with band energies (24 atoms, 40 k-points, bands at 4 k-points): 13 s on 16 vCPUs (Intel Xeon).", "Our DFT code, r²SCAN DFPT Γ-point phonons, permittivity and Born charges with their ground state (24 atoms, 40 k-points, 160-point k-mesh for the field's response in a reduced basis): 66 min on 16 vCPUs (AMD EPYC).", "pydefect, finite-size charge corrections, 9 runs: 2 to 3 s each on 4 vCPUs (AMD EPYC), summing to 22 s.", "Its runs, timed or not, include those on the perfect crystal, and the semilocal search for the defect's structures."]}}